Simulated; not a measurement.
{"property": "hyperfine couplings of a paramagnetic defect, as ESR and ENDOR would see them", "host": "α-Al₂O₃", "formula": "Al2O3", "defect": "C on a site of O next to Cl on a site of O", "symbol": "C_O–Cl_O", "charge": 0, "spin_S": "1/2", "method": "Every coupling is calculated by DFT, and not measured, in the plane-wave PAW program VASP 6.6.1 (a patched build), with the tensors as in Szász, Hornos, Marsman and Gali (Phys. Rev. B 88, 075202). Each is under its method's name: the screened hybrid HSE06; DD-PBE0, an unscreened hybrid with a share of 1/ε∞ = 0.322 of exact exchange (with ε∞ from r²SCAN in our DFT code); the meta-GGA r²SCAN; or the GGA PBEsol. With less exact exchange a trapped carrier tends to spread further. The cell has 190 sites, on r²SCAN's lattice from our DFT code, with the Γ point alone, a cutoff of 400 eV and the PAW files Al_GW, C, Cl_GW and O. The starting structure and the spin came from an earlier search over sites, shapes and spins, in r²SCAN and HSE06 in our DFT code. HSE06 relaxed it at that spin, aiming at forces under 0.05 eV/Å. Each method was then made self-consistent at that one structure and spin, from HSE06's orbitals. The contact term includes VASP's perturbative term for the core's polarisation at C and O, which VASP finds with a GGA's potential in every method. It leaves out the frozen core's polarisation at Al and Cl. The calculation is scalar-relativistic, with no spin–orbit coupling, and so has no g shift and no orbital term. It has no vibrations either. Nuclear spins, moments and abundances are from EasySpin's table, after Stone (IAEA INDC(NDS)-0658 and 0650).", "lab_check": "For nuclei other than transition-metal guests' own, the method passed its check against 73 measured couplings of 45 centres: HSE06's median error in a coupling's size was 7%, with 65 within 30%. DD-PBE0's was 7%, r²SCAN's 10% and PBEsol's 19%. HSE06's median error in 16 measured quadrupole couplings' sizes was 8%, and 58 of 71 centres had the point group of their source's model. Signs weren't checked, and many of the measured values were read from abstracts or from others' tables. Another 8 measured centres have no finished calculation.", "known_error": "In tests in HSE06 on a few centres, the largest coupling of the atom with the most spin changed by up to 7% in a cell twice as large (5 centres, in SiC, AlN, Si₃N₄ and HfO₂), by up to 3% with a higher cutoff and finer grids (9 centres), and by under 1% when relaxed further (10). In the first two of those tests, weaker couplings changed by up to 11% and 6%. All of those were at the Γ point. For five more centres in smaller cells of InGaZnO₄, In₂O₃ and ZnO, three of them at a mean-value point, the higher cutoff and finer grids changed none by over 4%. In narrower gaps the spin reaches further, and the errors are larger: for Se⁺ in Si, in PBEsol, 512 sites on a mesh changed the nearest Si's coupling by about 20%, and a weaker one by over a factor of two. Each PAW file was tested on a few small radicals or free ions, against all-electron X2C in PySCF in the same functional, with the coupling's operator by our own code. Each isotope below has VASP's error in a for the worst test with s-like spin, and for the worst with pure p or d spin, whose a comes from polarisation alone, where there was such a test. Those errors are percentages of the all-electron HSE06 value, and a positive one lies on the side away from zero. With p or d spin, much of r²SCAN's and PBEsol's difference from HSE06 in a is this error in the core's treatment, so b and the atoms' spins compare the functionals more fairly. The field gradients weren't tested in that way. Quadrupole couplings of B, Zn, Ga, Ge and In may be somewhat off. Searching 61 defects again, with three times the random moves, found a lower state at 7 of their 183 stable charges (4%).", "definitions": "Couplings are for H = S·A·I, with the state's whole spin S, and include the sign of the isotope's magnetic moment. The isotropic part a is the contact term. The axial part b is half of the dipolar principal value of largest size, so an axial tensor has a + 2b along its axis and a − b across it. At g = 2, 28.0 MHz splits a line by 1 mT. Vzz is the electric field gradient's principal value of largest size, and η is |Vxx − Vyy|/|Vzz|. In the methods other than HSE06, b and Vzz are from the principal values whose axes lie nearest to HSE06's. An atom's spin is the net spin, in electrons, of all the space that is nearer to it than to any other atom, so a vacancy's is shared among its neighbours. The parts by angular momentum are those within its PAW sphere, which misses much of a diffuse orbital and can take in some of a neighbour's. Places are in Å from the defect's middle. They and the axes are in the Cartesian frame of the primitive cell below. A small v is a vacancy.", "notes": ["The quadrupole coupling of Al may be somewhat too small, through its PAW file."], "structure_in_HSE06": {"in_words": "One C lies on a 4-fold site of O, with 4 Al at 1.90 to 1.97 Å. One Cl lies on a 4-fold site of O, with 4 Al at 2.15 to 2.28 Å, 1 C at 2.62 Å and 6 O at 2.67 to 2.78 Å. Those two atoms are 2.62 Å apart.", "atoms_as_element_x_y_z_spin": ["C 0.44 -0.62 1.07 0.73", "Cl -0.44 0.62 -1.07 0.06", "Al 1.09 -2.17 0.19 0.02", "Al -1.28 -0.75 1.89 0.02", "Al 1.53 0.50 -0.12 0.02", "Al 1.00 0.70 2.42 0.02", "Al -1.39 -1.00 -2.12 0.00", "Al -1.28 2.14 0.37 0.00", "Al -1.36 2.10 -2.54 0.01"]}, "spin_on_all_atoms_by_element": {"HSE06": {"Al": 0.1, "C": 0.73, "Cl": 0.06, "O": 0.11}, "DD-PBE0": {"Al": 0.1, "C": 0.74, "Cl": 0.06, "O": 0.11}, "r²SCAN": {"Al": 0.09, "C": 0.74, "Cl": 0.06, "O": 0.12}, "PBEsol": {"Al": 0.1, "C": 0.69, "Cl": 0.07, "O": 0.14}}, "isotopes": {"¹³C": {"I": "1/2", "γ/2π_MHz/T": 10.708, "natural_abundance_percent": 1.07, "tests_on_radicals": {"with s-like spin": {"all_electron_a_in_HSE06_MHz": 288, "VASP's_error_percent": {"HSE06": 1, "r²SCAN": 9, "PBEsol": 5}}, "with pure p spin": {"all_electron_a_in_HSE06_MHz": 83.2, "VASP's_error_percent": {"HSE06": 5, "r²SCAN": 40, "PBEsol": 19}}, "VASP's_error_in_b_in_HSE06_percent": 3}}, "³⁵Cl": {"I": "3/2", "γ/2π_MHz/T": 4.177, "Q_barn": -0.0817, "natural_abundance_percent": 75.78, "tests_on_radicals": {"with s-like spin": {"all_electron_a_in_HSE06_MHz": 75.1, "VASP's_error_percent": {"HSE06": 2, "r²SCAN": -10, "PBEsol": 9}}, "with pure p spin": {"all_electron_a_in_HSE06_MHz": -17.0, "VASP's_error_percent": {"HSE06": -28, "r²SCAN": 82, "PBEsol": -97}}, "VASP's_error_in_b_in_HSE06_percent": 0}}, "²⁷Al": {"I": "5/2", "γ/2π_MHz/T": 11.103, "Q_barn": 0.1466, "natural_abundance_percent": 100.0, "tests_on_radicals": {"with s-like spin": {"all_electron_a_in_HSE06_MHz": 640, "VASP's_error_percent": {"HSE06": -1, "r²SCAN": -5, "PBEsol": 0}}, "with pure p spin": {"all_electron_a_in_HSE06_MHz": -118, "VASP's_error_percent": {"HSE06": 4, "r²SCAN": 11, "PBEsol": -4}}, "VASP's_error_in_b_in_HSE06_percent": 0}}, "¹⁷O": {"I": "5/2", "γ/2π_MHz/T": -5.774, "Q_barn": -0.0256, "natural_abundance_percent": 0.038, "tests_on_radicals": {"with s-like spin": {"all_electron_a_in_HSE06_MHz": -275, "VASP's_error_percent": {"HSE06": 3, "r²SCAN": 15, "PBEsol": 6}}, "with pure p spin": {"all_electron_a_in_HSE06_MHz": -58.8, "VASP's_error_percent": {"HSE06": 5, "r²SCAN": 69, "PBEsol": 19}}, "VASP's_error_in_b_in_HSE06_percent": 2}}}, "about_the_shells": "No symmetry was imposed on the runs. The approximate point group has those of the crystal's operations that keep the nearby atoms within 0.07 Å (0.2 Å in a flexible network, if its bonds match), and the main spins and their couplings within 15%, in HSE06 or on a mesh if one was run. Spins and tensors are averaged over it, since the supercell and its k-point often have less symmetry than the defect. Where they split like nuclei by more than that, the group found is too low. A shell is the nuclei of one element that lie about as far from the defect's middle and whose principal values match within about 5% of the largest, by symmetry or by chance. Its values are their mean, and its place, neighbours and axis are those of one of them. Only the defect's own atoms, those with the most spin and the most strongly coupled are given, and none that lies nearly as close to the defect's image in the next cell. The values are for one frozen structure, whose spin can be gathered on fewer atoms than ESR finds. A real centre that hops or tunnels between like distortions shows their average, and one on another of the host's sites may differ.", "approximate_point_group": "C1", "shells": [{"nucleus": "¹³C", "count": 1, "role": "the defect's own and the one with the most spin in HSE06", "place_Å": "0.44 -0.62 1.07", "neighbours": "4 Al at 1.90 to 1.97 Å", "spin_on_each_atom": {"HSE06": 0.731, "DD-PBE0": 0.738, "r²SCAN": 0.737, "PBEsol": 0.695}, "spin_in_its_sphere_in_HSE06": {"s": 0.018, "p": 0.364}, "isotropic_a_MHz": {"HSE06": 39.5, "DD-PBE0": 40.9, "r²SCAN": 91.6, "PBEsol": 38.0}, "core's_part_of_a_in_HSE06_MHz": -72.8, "axial_b_MHz": {"HSE06": 65.2, "DD-PBE0": 65.4, "r²SCAN": 66.7, "PBEsol": 61.8}, "principal_values_in_HSE06_MHz": [170, -25.8, -25.5], "axis_of_b_in_HSE06": "0.54 -0.44 0.72"}, {"nucleus": "³⁵Cl", "count": 1, "role": "the defect's own", "place_Å": "-0.44 0.62 -1.07", "from_the_nearest_atom_with_the_most_spin_Å": 2.62, "neighbours": "4 Al at 2.15 to 2.28 Å", "spin_on_each_atom": {"HSE06": 0.058, "DD-PBE0": 0.056, "r²SCAN": 0.059, "PBEsol": 0.065}, "spin_in_its_sphere_in_HSE06": {"s": 0.007, "p": 0.025, "d": 0.012}, "isotropic_a_MHz": {"HSE06": 59.1, "DD-PBE0": 60.2, "r²SCAN": 60.7, "PBEsol": 55.8}, "axial_b_MHz": {"HSE06": 7.11, "DD-PBE0": 6.94, "r²SCAN": 7.08, "PBEsol": 8.2}, "principal_values_in_HSE06_MHz": [73.4, 52.2, 51.9], "axis_of_b_in_HSE06": "0.39 -0.44 0.81", "quadrupole_coupling_eQVzz/h_MHz": {"HSE06": 13.1, "DD-PBE0": 13.1, "r²SCAN": 12.9, "PBEsol": 13.0}, "η_in_HSE06": 0.55}, {"nucleus": "²⁷Al", "count": 1, "place_Å": "1.53 0.50 -0.12", "from_the_nearest_atom_with_the_most_spin_Å": 1.97, "neighbours": "3 O at 1.76 to 1.87 Å, 1 C at 1.97 Å and 1 Cl at 2.19 Å", "spin_on_each_atom": {"HSE06": 0.023, "DD-PBE0": 0.023, "r²SCAN": 0.021, "PBEsol": 0.023}, "spin_in_its_sphere_in_HSE06": {"s": 0.004, "p": 0.007, "d": 0.006}, "isotropic_a_MHz": {"HSE06": 37.7, "DD-PBE0": 37.7, "r²SCAN": 33.8, "PBEsol": 37.6}, "axial_b_MHz": {"HSE06": 5.02, "DD-PBE0": 5.08, "r²SCAN": 4.78, "PBEsol": 4.71}, "principal_values_in_HSE06_MHz": [47.7, 32.8, 32.5], "axis_of_b_in_HSE06": "0.78 0.42 -0.46", "quadrupole_coupling_eQVzz/h_MHz": {"HSE06": 11.5, "DD-PBE0": 11.6, "r²SCAN": 11.2, "PBEsol": 11.1}, "η_in_HSE06": 0.59}, {"nucleus": "¹⁷O", "count": 1, "place_Å": "2.04 -0.69 3.23", "from_the_nearest_atom_with_the_most_spin_Å": 2.69, "neighbours": "4 Al at 1.86 to 1.96 Å", "spin_on_each_atom": {"HSE06": 0.04, "DD-PBE0": 0.039, "r²SCAN": 0.041, "PBEsol": 0.044}, "spin_in_its_sphere_in_HSE06": {"s": 0.004, "p": 0.026}, "isotropic_a_MHz": {"HSE06": -32.2, "DD-PBE0": -32.7, "r²SCAN": -34.1, "PBEsol": -30.1}, "core's_part_of_a_in_HSE06_MHz": 4.02, "axial_b_MHz": {"HSE06": -5.67, "DD-PBE0": -5.59, "r²SCAN": -6.06, "PBEsol": -6.21}, "principal_values_in_HSE06_MHz": [-43.5, -26.5, -26.5], "axis_of_b_in_HSE06": "0.61 0.05 0.79", "quadrupole_coupling_eQVzz/h_MHz": {"HSE06": 2.26, "DD-PBE0": 2.26, "r²SCAN": 2.15, "PBEsol": 2.1}, "η_in_HSE06": 0.34}, {"nucleus": "²⁷Al", "count": 1, "place_Å": "1.00 0.70 2.42", "from_the_nearest_atom_with_the_most_spin_Å": 1.97, "neighbours": "5 O at 1.84 to 2.22 Å and 1 C at 1.97 Å", "spin_on_each_atom": {"HSE06": 0.02, "DD-PBE0": 0.02, "r²SCAN": 0.017, "PBEsol": 0.02}, "spin_in_its_sphere_in_HSE06": {"s": 0.003, "p": 0.005, "d": 0.004}, "isotropic_a_MHz": {"HSE06": 29.5, "DD-PBE0": 29.6, "r²SCAN": 24.0, "PBEsol": 29.7}, "axial_b_MHz": {"HSE06": 4.47, "DD-PBE0": 4.54, "r²SCAN": 4.19, "PBEsol": 4.12}, "principal_values_in_HSE06_MHz": [38.5, 25.3, 24.9], "axis_of_b_in_HSE06": "0.12 0.86 0.49", "quadrupole_coupling_eQVzz/h_MHz": {"HSE06": -12.2, "DD-PBE0": -12.3, "r²SCAN": -12.0, "PBEsol": -11.8}, "η_in_HSE06": 0.17}, {"nucleus": "²⁷Al", "count": 1, "place_Å": "-1.36 2.10 -2.54", "from_the_nearest_atom_with_the_most_spin_Å": 4.86, "neighbours": "5 O at 1.78 to 2.03 Å and 1 Cl at 2.28 Å", "spin_on_each_atom": {"HSE06": 0.014, "DD-PBE0": 0.013, "r²SCAN": 0.015, "PBEsol": 0.016}, "spin_in_its_sphere_in_HSE06": {"s": 0.002, "p": 0.004, "d": 0.002}, "isotropic_a_MHz": {"HSE06": 20.3, "DD-PBE0": 19.1, "r²SCAN": 22.1, "PBEsol": 26.3}, "axial_b_MHz": {"HSE06": 2.12, "DD-PBE0": 2.06, "r²SCAN": 2.22, "PBEsol": 2.37}, "principal_values_in_HSE06_MHz": [24.5, 18.2, 18.2], "axis_of_b_in_HSE06": "0.41 -0.64 0.65", "quadrupole_coupling_eQVzz/h_MHz": {"HSE06": 5.03, "DD-PBE0": 5.08, "r²SCAN": 4.83, "PBEsol": 4.88}, "η_in_HSE06": 0.92}, {"nucleus": "²⁷Al", "count": 1, "place_Å": "1.09 -2.17 0.19", "from_the_nearest_atom_with_the_most_spin_Å": 1.9, "neighbours": "5 O at 1.86 to 2.08 Å and 1 C at 1.90 Å", "spin_on_each_atom": {"HSE06": 0.018, "DD-PBE0": 0.018, "r²SCAN": 0.015, "PBEsol": 0.018}, "spin_in_its_sphere_in_HSE06": {"s": -0.002, "p": 0.002, "d": 0.006}, "isotropic_a_MHz": {"HSE06": -16.0, "DD-PBE0": -16.7, "r²SCAN": -21.1, "PBEsol": -14.0}, "axial_b_MHz": {"HSE06": 3.77, "DD-PBE0": 3.81, "r²SCAN": 3.6, "PBEsol": 3.51}, "principal_values_in_HSE06_MHz": [-20.2, -19.5, -8.51], "axis_of_b_in_HSE06": "-0.02 0.47 0.88", "quadrupole_coupling_eQVzz/h_MHz": {"HSE06": -15.3, "DD-PBE0": -15.5, "r²SCAN": -15.1, "PBEsol": -14.7}, "η_in_HSE06": 0.27}, {"nucleus": "²⁷Al", "count": 1, "place_Å": "-1.28 -0.75 1.89", "from_the_nearest_atom_with_the_most_spin_Å": 1.91, "neighbours": "5 O at 1.89 to 2.06 Å and 1 C at 1.91 Å", "spin_on_each_atom": {"HSE06": 0.015, "DD-PBE0": 0.015, "r²SCAN": 0.012, "PBEsol": 0.016}, "spin_in_its_sphere_in_HSE06": {"s": -0.002, "d": 0.005}, "isotropic_a_MHz": {"HSE06": -16.6, "DD-PBE0": -17.5, "r²SCAN": -21.8, "PBEsol": -13.8}, "axial_b_MHz": {"HSE06": 2.74, "DD-PBE0": 2.77, "r²SCAN": 2.61, "PBEsol": 2.51}, "principal_values_in_HSE06_MHz": [-19.5, -19.2, -11.1], "axis_of_b_in_HSE06": "-0.41 -0.32 0.86", "quadrupole_coupling_eQVzz/h_MHz": {"HSE06": -13.9, "DD-PBE0": -14.1, "r²SCAN": -13.7, "PBEsol": -13.3}, "η_in_HSE06": 0.19}], "agreement_between_methods": {"about": "Each is against HSE06. The overlap is 1 − Σ|s − s′|/Σ(|s| + |s′|) over all atoms, and is 1 where their spins are the same. The counts and the mean are over the shells above that have a principal value of 5 MHz or more in HSE06, and the mean is of the changes' sizes, in the principal value whose axis lies nearest to that of HSE06's largest.", "DD-PBE0": {"overlap_of_the_atoms'_spins": 0.99, "shells_with_the_same_sign_of_a": "8 of 8", "same_strongest_shell": true, "mean_change_in_the_largest_principal_value_percent": 2}, "r²SCAN": {"overlap_of_the_atoms'_spins": 0.99, "shells_with_the_same_sign_of_a": "8 of 8", "same_strongest_shell": true, "mean_change_in_the_largest_principal_value_percent": 16}, "PBEsol": {"overlap_of_the_atoms'_spins": 0.96, "shells_with_the_same_sign_of_a": "8 of 8", "same_strongest_shell": true, "mean_change_in_the_largest_principal_value_percent": 8}}, "host_crystal": {"space_group": "R-3c", "primitive_cell_Å": ["-4.7596 0.0000 0.0000", "2.3798 -4.1219 0.0000", "-2.3798 1.3740 4.3321"], "supercell_matrix": [[-2, -3, -1], [0, 2, -1], [3, 0, -1]], "nearest_image_Å": 12.7}, "run_times": ["a rough start in PBEsol or PBEsol+U, an HSE06 relaxation, and the couplings in HSE06 and then in the three other methods, in VASP (190 atoms): 2,973 s on 16 vCPUs (AMD EPYC)."]}